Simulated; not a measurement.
{"formula": "CaCr2F10", "space_group": "C2", "property": "band gap and magnetic moments under pressure", "method": {"name": "r²SCAN+U (U = 1 eV on Cr), from cells of slightly less and more volume with the shape and atoms relaxed, at 0 K", "program": "dft", "known_error": "In our tests of r²SCAN on nine mostly stiff crystals without moments, the gap's dE/d ln V was on average 1.0 eV from the measured one and its dE/dP 7 meV per GPa, though a soft crystal's error per GPa can be many times that, and those tests say nothing of a magnet's slopes."}, "notes": ["The remaining notes are on the crystal's structure and ground state.", "In our tests on five chlorides and bromides, the gap in r²SCAN with a U was up to 1.5 eV too narrow. We have tested no fluoride, whose gap may be several eV too narrow.", "r²SCAN+U can choose the wrong magnetic order, or give one to a crystal that really has none."], "caution": "Some of these results are doubtful; see the notes after them.", "values": {"gap_slope_with_pressure_meV_per_GPa": -6.3, "gap_slope_with_log_volume_eV": 0.18, "least_direct_gap_slope_with_log_volume_eV": 0.18, "log_moment_slope_with_log_volume": 0.06, "hydrostatic_bulk_modulus_GPa": 28.3}, "structure": {"cell": {"a": 8.908, "b": 6.437, "c": 7.423, "beta": 115.53}, "sites": [["Ca", "2a", 0, 0, 0], ["Cr", "4c", 0.0048, 0.4572, 0.2552], ["F", "2a", 0, 0.3811, 0], ["F", "2b", 0, 0.5247, 0.5], ["F", "4c", 0.0124, 0.73, 0.2022], ["F", "4c", 0.0238, 0.1833, 0.7296], ["F", "4c", 0.2188, 0.4362, 0.3683], ["F", "4c", 0.2235, 0.4834, 0.8688]], "relaxed_in": "r²SCAN+U (U = 1 eV on Cr)", "starting_structure": "a calculated one from the Materials Project"}, "ground_state": {"method": "r²SCAN+U", "program": "dft", "energy_above_hull_meV_per_atom": 12, "band_gap_eV": 1.47, "magnetic_order": "antiferromagnetic"}, "notes_on_the_results": {"notes": ["With 2% less and more volume (steps of 0.02 in ln V), and the shape and atoms relaxed, in the same magnetic order, the pressure changes by +0.57 and −0.57 GPa, which is a bulk modulus of 28.3 GPa. Each 1% of volume changes a by 0.31%, b by 0.35% and c by 0.18%, and the angles too.", "The r²SCAN+U gap changes by −4 meV when squeezed and by +3 meV when stretched, so dE/d ln V is 0.18 eV and dE/dP is −6.3 meV per GPa.", "The gap stays direct, so the least direct gap has nearly the same slope.", "The integral of the spin density's size, which is 0.34 μB per atom, changes by −0.11% when squeezed and by +0.12% when stretched, so d ln m/d ln V is 0.06.", "Its elastic constants didn't settle whether the structure is mechanically stable, and these results are for it with its symmetry kept.", "A slope of under 1 eV in the volume is within the method's error, so even its sign is unsure."]}, "run_times": {"this_property": ["r²SCAN+U relaxation in a fixed cell, 9 runs (13 atoms, 245 k-points, spin-polarised): from 76 s to 1.9 min (both of those: 5 steps) on 16 vCPUs (AMD EPYC), summing to 14 min.", "r²SCAN+U single point with band energies, 3 runs (13 atoms, 245 k-points, bands at 103 k-points, spin-polarised): 41 to 59 s each on 16 vCPUs (AMD EPYC), summing to 2.4 min.", "Together these used 4.3 vCPU-hours."]}}